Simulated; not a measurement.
{"film": "W", "face": "W(110)", "precursor": "WCl5", "co_reactants": ["(CH3)2NNH2"], "about": "A calculated cycle of thermal atomic layer deposition (ALD), in growth on one face of the film itself, so it says nothing of nucleation on another material. Its values are calculated, and use a measurement only where they say so. The precursor and the process may never have been tried, and volatility wasn't calculated. * marks an adsorbed species, (g) a gas and (s) a solid. Formulas show which atoms are joined, and no multiple bonds.", "caveat": "In rev-vdW-DF2's tests of this slab with Cl, CO and an adatom, a finer k-mesh than the energies' moved an energy of adsorption by up to 0.04 eV (2.1%), a wider cell (where the site was the same) by 0.010 eV (0.5%), and more held layers by 0.02 eV (0.8%), where the percentages are of those energies' mean size.", "series": ["Thermal ALD on W(110) with (CH3)2NNH2, in which the metal's precursor changes", "Thermal ALD on W(110) from WCl5, in which the co-reactant changes", "Thermal ALD from WCl5 and (CH3)2NNH2, in which the film or its face changes"], "conditions": "WCl5 at 10 Pa for 2 s, then (CH3)2NNH2 at 100 Pa for 10 s, each followed by 5 s in vacuum.", "method": {"slab": "The slab was cut from the crystal at rev-vdW-DF2's lattice (a = 3.172 Å), and is 6.7 Å thick, with its lowest 50% of atoms held.", "dft": "Plane-wave PAW DFT in our DFT code. Each adsorbed fragment and each step was calculated alone on a slab about 11 to 14 Å wide. Learned potentials proposed poses and paths, and rev-vdW-DF2 gave the structures and the adsorbates' harmonic vibrations. r²SCAN+rVV10, optB88-vdW and RPBE are single points on those. optB88-vdW is close kin to rev-vdW-DF2, so their agreement shows little. RPBE has no dispersion, and can leave a molecule unbound on those structures, which acts as a false barrier to its landing, so its kinetics means little for bulky precursors.", "network": "The steps were listed by rule: the loss of each ligand, the scissions of small fragments, chosen transfers of H and of ligands, and the ways to volatile products. A step outside that list may be faster. A metal complex or silane that any of our cycles doses is taken only in the pose in which it lands, even where a step makes it on the face. Some have a form that is lower by 0.2 to about 2 eV, so such a step can be far too slow. A larger ligand breaks down only by the one or two routes that a rough search with the learned potential PET-MAD found easiest, and takes H in one order. That choice matters: for one Ru precursor, adding other cycles' carbon fragments cut the growth 7 to 600 times, and the precursor's own deposition thousands of times.", "rates": "Harmonic transition-state theory, on the adsorbates' own modes less a saddle's lowest, with those under 50 cm⁻¹ raised to that, and ideal gases with their full entropy. There's no tunnelling, and equivalent paths count once. Diffusion and a molecule's landing in its adsorbed state are assumed to have no barrier. An atom joins or leaves a solid, with no barrier, as a bare adatom. On a flat face a lone one usually lies well above the solid, so the last ligand may leave more easily at a real step or island. A metal atom can also do so with one of the face's O, as at a kink, and in a further run with one halogen. Either can give etching, which may or may not be real. Where DFT's layers of a compound film's own elements, or of Al or Zn, gather into islands, atoms also pass straight between those and the solids, which can speed etching as well as growth, though a step's values are a lone adatom's. Other atoms first have to leave theirs.", "simulation": "Our own mean-field rate equations, with 15 sites a nm² and nothing fitted to measurements, ran from the clean face for up to 100 cycles. Residues can go on building up for thousands, so even a growth that isn't marked as still changing may later fall, or stop. By-products never return, one with a metal, Si or B but no C or H leaves no faster than its vapour pressure in that functional allows (where it isn't also a reactant, and the calculated solids and 100 Pa of O2 can make it up; RPBE's is often many powers of ten above the others', and can give false etching), and the face keeps its structure. In a cycle, residues stay on top and block the face, and a solid that their chemical potentials favour is only noted. The precursor was also run by itself, on the steps that all its cycles on this face share, and once more with its metal's carbides, nitrides, oxides and phosphides free to grow and one atomic layer of the film within reach. Any carbon of its own can also become graphite, with no barrier, in a third such run, and in no other. In those three its own O, and its N except on a nitride, are crowded as its other fragments are. No other solid has a surface of its own, so the model can miss the growth of an oxide that ends a real window. The cycles ended sooner only where they repeated exactly, or were very slow to integrate. Any others are marked as still changing if their deposit varied by over 5% plus 0.005 atoms a nm² in the last 30, unless they swing. A swing's mean can depend on the time steps. Bare foreign adatoms that are under 1e-20 a site name no solid, unless the face also holds islands of them, or bare carbon chains.", "crowding": "A fragment's binding weakens as in DFT's layers of it, or of one with the same two or more atoms other than H, and steeply beyond the densest, which a small cell can make too sharp for a large ligand. Any other, and NH3, is raised by the layer's spreading pressure times its van der Waals footprint, and if it's volatile by at most its binding. Any attraction in DFT's layers is left out, unless single atoms gather into islands. A gas with a calculated vapour pressure counts as volatile above 1e-4 Pa, a sharp switch that can itself start or stop the growth. Only this cycle's own layers lend their curves, so another cycle on this face may crowd the same fragment differently. A molecule that may lie on top of the layer takes almost no room, so one that evaporates slowly can pile up past a layer. A metal complex's saddle is raised as its reactants are, and any other by the mean of its two sides. There are no hydrogen bonds between unlike species, so NH3 and H2O are hindered too much. In 5678 of our rev-vdW-DF2 calculations of a fragment or a saddle in a layer of another, made after this rule was chosen, the mean rise was 0.52 eV, and 0.80 eV by this rule, whose mean error was 0.50 eV (77% of the rises' mean size). 40% of those layers were of O, CO, Cl or F, and 75% on pure metals. A full layer can jam, since a step's products need their whole size in it, which can give a false lack of growth. Growth can be very sensitive to those sizes: making one residue 7% smaller cut one cycle's a hundredfold, and giving fragments that differ only in H their own sizes, in place of one, moved some onsets by over 200 K, in several functionals alike. The model also assumes that H crowds only H, that bare metal atoms crowd only each other, that a co-reactant's own O, N, halogen, Si, B, Al or Zn species crowd only each other (but for O beside a halide or oxide precursor), and that all the rest crowd each other. In DFT's layers those groups do crowd each other. The assumption stands in for a real layer's defects and for reactions on top of it, so the groups' amounts can add up to more than a real face holds. One further run has a single group. Where a layer was calculated in two cells, and its lone fragment binds more strongly in the wider one than in the narrower, that gain is left out, as is any smaller repulsion."}, "checks_against_measurements": ["This model missed our pass mark against published processes (70% of each outcome right, and temperatures within 50 K, better than guessing their median and 75% in order). So did an earlier version, whose cases guided its changes. It ran at its own doses, on flat faces, and is fitted to no case, but wasn't built blind to any. Growth counted, self-limited or not, at any temperature that the paper tried, unless one foreign solid stayed favoured. The figures are rev-vdW-DF2's. Its new cases are too few for a pass. Of 6 processes that grew the metal, it grew it in 3, but all of those are just old cases with one more dose. In 6 that grew an oxide or a nitride, it grew no metal, but nothing else either. For 7 precursors, its temperatures of decomposition were a mean 219 K from the published ones (42% of the absolute temperature; +162 K with its sign), or 120 K (23%; +40 K) if their carbon can become graphite, against 85 K for guessing their median. Many of the published ones are only upper bounds, and one is disputed. On the old cases, which are no test of the changes, it grew the metal in 19 of the 24 that did (RPBE in 4, and rev-vdW-DF2 in 2 if every adsorbate crowds every other), and wrongly in 3 of the 11 that didn't. It was off by 78 K (16%; +58 K) in 18 lowest reported temperatures of growth, against 47 K for guessing, and by 267 K (50%; +255 K) in 8 of decomposition, or 126 K (24%; +37 K) with graphite, against 86 K. Temperatures outside 50 to 650 °C count as those ends, and without graphite 9 of the 15 precursors didn't decompose below 650 °C. Most of the processes that grew the metal burn the ligands of Ru, Rh or Ir, and none confirms the model's growth from a chloride, or of a silicide or an aluminide.", "The model also missed our pass mark on published processes for Co, Cu, Ni, Pt, W and four nitrides, with no silicide or aluminide among them. They were listed beforehand, but the model was then changed after runs on closely related cycles, and a few weren't calculated. In rev-vdW-DF2 it grew the metal in 13 of 15 that did (7 if every adsorbate crowds every other, and 4 in RPBE), though two of those were only a Cu precursor's own decomposition. The count stayed at 13 until more of nitrogen's steps were added, which made it 14, but that came after these results had been seen, so the gain is no test. It grew the metal in just 2 of 12 more that had been set aside as poorer tests. It grew a conducting nitride in 2 of 10 that did, and only from 450 °C. Of 28 that gave an oxide, another nitride or nothing, it wrongly grew the conductor in 11 (4 with that crowding), and nothing in 14. With O₂ or O₃ as the only co-reactant, all 12 processes of Co, Cu, Ni and W really gave oxides, but it gave the metal in 7. It was off by a mean 122 K (23% of the absolute temperature; +89 K with its sign) in 11 lowest reported temperatures of growth, most of all on the nitrides, against 79 K for guessing their median. In 11 temperatures of decomposition, many only bounds and none on Cu or Ni, it was off by 264 K (51%; +264 K), or 135 K (26%; +84 K) with graphite, against 66 K. Those figures count as 650 °C the 2 that didn't grow below that, and the 7 that didn't decompose (1 with graphite).", "Against the tabulated enthalpies of 26 whole reactions of 12 precursors (halides, carbonyls and RuO₄), for each molecule of precursor, the mean absolute error was 1.57 eV (47% of the mean size) in rev-vdW-DF2, 1.59 (47%) in r²SCAN+rVV10, 1.94 (57%) in optB88-vdW and 1.76 (52%) in RPBE. Every one was too far uphill in every method, so the methods' spread doesn't show this error. VASP repeated three of them in all but RPBE, and was a further 0.05 to 0.36 eV uphill (2% to 13% of the error). In rev-vdW-DF2, 93 differences between them of over 0.3 eV (5.1 on average) were 15% off, and 95% had the right sign. So rev-vdW-DF2 missed our pass mark (0.5 eV and 15%). For 3 that burn two precursors' ligands, the mean absolute error was 5.53 eV (8.9% of the mean size) in rev-vdW-DF2, 4.46 (7.1%) in r²SCAN+rVV10, 5.67 (9.1%) in optB88-vdW and 4.88 (7.8%) in RPBE. So rev-vdW-DF2 missed our pass mark (the same).", "Against 15 barriers of small molecules on Ru, Rh, Ir and NiAl, derived from measurements (three are those of functionals that match molecular beams, one of them RPBE), the mean absolute error was 0.41 eV (46% of the mean size) in rev-vdW-DF2, 0.50 (55%) in r²SCAN+rVV10, 0.35 (39%) in optB88-vdW and 0.16 (18%) in RPBE. On average rev-vdW-DF2 put the 7 from the gas 0.56 eV (77%) too low, the 5 splittings on the surface 0.29 eV (31%) too low and the 3 recombinations 0.28 eV (22%) too high. In rev-vdW-DF2, 29 differences between them of over 0.2 eV (0.87 on average) were 58% off, and 86% had the right sign. So rev-vdW-DF2 missed our pass mark (0.2 eV and 25%, with differences under 50% off and 85% right in sign). RPBE met it. Trends between faces are barely tested. No measured case had a halogen, a precursor or a large ligand, or was on Mo or a silicide.", "Against 9 binding energies of H, O and small molecules on Ru, Rh and Ir, derived from measurements, the mean absolute error was 0.33 eV (29% of the mean size) in rev-vdW-DF2, 0.49 (43%) in r²SCAN+rVV10, 0.33 (29%) in optB88-vdW and 0.29 (25%) in RPBE. In rev-vdW-DF2, all of them were too strong. RPBE's error is mostly that of NH₃ and two alkanes, which it binds too weakly or not at all. In rev-vdW-DF2, 7 differences between them of over 0.2 eV (0.61 on average) were 25% off, and 100% had the right sign. So rev-vdW-DF2 missed our pass mark (0.2 eV and 25%, with differences under 50% off and 85% right in sign). Trends between faces are barely tested. No measured case had a halogen, a precursor or a large ligand, or was on Mo or a compound."], "this_network": {"fragments": 56, "steps": {"with a saddle": 87, "with an estimated top": 6, "dropped, since a fragment of theirs falls apart by itself": 1}, "layers": 12}, "how_steps_are_given": "Each functional's list is the reaction energy and the barrier (electronic, in eV), and log10 of the rate constant per second at 200, 300 and 400 °C. All are for the bare face, and count from reactants that lie apart, so crowding changes them. A rate is the constant times each reactant's coverage, and a landing's is for one site at its dose's pressure. The bonds and the prefactor are rev-vdW-DF2's, and the prefactor goes with the electronic barrier at 300 °C. The lists of fastest steps rank only scissions, chosen transfers and desorption, and not additions or most other reverse steps, which may be faster.", "cycle": {"simulation": "rev-vdW-DF2's at 400 °C", "outcome": "no growth of W, with solid C favoured", "route": "A closed route for one unit of film, which doesn't run at any useful rate. It's pieced together from the commonest steps in any of that simulation's cycles, with a preference for taking up a co-reactant and for ordinary by-products.", "net": {"reaction": "WCl5(g) + 5/3 (CH3)2NNH2(g) → W(s) + 5/3 CH3NCH2(g) + 5/6 N2(g) + 5 HCl(g)", "electronic energy, and free energy at 200, 300 and 400 °C with each gas at 1 bar, in eV": {"rev-vdW-DF2": [1.63, -2.26, -2.93, -3.61], "r²SCAN+rVV10": [1.98, -1.91, -2.58, -3.26], "optB88-vdW": [1.81, -2.08, -2.75, -3.43], "RPBE": [0.89, -3.01, -3.68, -4.36]}, "agreement": "The functionals agree on the sign at 300 °C, where they differ by up to 1.10 eV, or 37% of its mean size.", "by_other_methods": {"about": "Enthalpy at 298 K, partly from measurement. The gases and the solid's free atoms are in each method, in Gaussians, with rev-vdW-DF2's vibrations. The atoms condense by their elements' measured enthalpies of sublimation (CRC Handbook, 2000), and a compound forms from its elements in rev-vdW-DF2. It has no spin–orbit coupling, whose lowering of a heavy atom would put deposition further downhill. No rate or simulation uses it. Against the tabulated enthalpies of 12 reductions of gaseous halides and oxides by H₂, the mean absolute error was 0.46 eV (20% of the mean size) in ωB97M-V, 0.55 (23%) in ωB97M(2) and 0.35 (15%) in CCSD(T). So ωB97M-V missed our pass mark (0.5 eV and 15%). On the 26 reactions by which the slabs' methods were checked, the mean absolute error was 0.72 eV (21% of the mean size) in ωB97M-V, 0.85 (25%) in ωB97M(2) and 0.32 (9.4%) in CCSD(T). On the 3 that burn ligands, the mean absolute error was 1.68 eV (2.7% of the mean size) in ωB97M-V, 1.68 (2.7%) in ωB97M(2) and 0.32 (2.1%) in CCSD(T) (on the 1 that gave a value). No scored case had Rh or Ir.", "enthalpy_at_25_°C_eV": {"CCSD(T)": -0.16, "ωB97M-V": -0.02, "ωB97M(2)": 0.36}}}, "doses": [{"dose": "WCl5", "sum": "WCl5(g) → W(s) + 5 Cl*", "steps": [{"step": "WCl5(g) → WCl5*", "rev-vdW-DF2": [-5.7, 0.0, 3.6, 3.6, 3.6], "r²SCAN+rVV10": [-6.14, 0.0, 3.6, 3.6, 3.6], "optB88-vdW": [-5.54, 0.0, 3.6, 3.6, 3.6], "RPBE": [-3.6, 0.0, 3.6, 3.6, 3.6]}, {"step": "WCl5* → WCl4* + Cl*, with no saddle by assumption", "note": "Many starts of WCl5* fell apart as they relaxed on the learned potential PET-MAD, so the simulation lets it split and rejoin with no saddle, beside any path that has one. DFT didn't test that.", "reaction_energy_eV": {"rev-vdW-DF2": -0.87, "r²SCAN+rVV10": -0.96, "optB88-vdW": -0.84, "RPBE": -0.74}}, {"step": "WCl4* → WCl3* + Cl*", "note": "In DFT further bonds parted beyond its top.", "rev-vdW-DF2": [-0.52, 0.02, 12.6, 12.6, 12.6], "r²SCAN+rVV10": [-0.58, 0.0, 12.8, 12.8, 12.8], "optB88-vdW": [-0.53, 0.03, 12.5, 12.5, 12.6], "RPBE": [-0.84, 0.07, 12.1, 12.2, 12.3], "bonds_at_the_saddle": "W–Cl 2.79 Å", "log10_prefactor": 12.8}, {"step": "WCl3* → WCl2* + Cl*", "rev-vdW-DF2": [-0.89, 0.41, 8.5, 9.3, 9.8], "r²SCAN+rVV10": [-1.0, 0.43, 8.3, 9.1, 9.6], "optB88-vdW": [-0.84, 0.41, 8.5, 9.3, 9.8], "RPBE": [-0.68, 0.56, 6.9, 7.9, 8.6], "bonds_at_the_saddle": "W–Cl 2.46 Å", "log10_prefactor": 12.8}, {"step": "WCl2* → WCl* + Cl*", "rev-vdW-DF2": [0.08, 0.74, 5.3, 6.7, 7.7], "r²SCAN+rVV10": [-0.05, 0.8, 4.7, 6.2, 7.3], "optB88-vdW": [0.09, 0.75, 5.3, 6.7, 7.7], "RPBE": [-0.1, 0.79, 4.8, 6.3, 7.3], "bonds_at_the_saddle": "W–Cl 3.09 Å", "log10_prefactor": 13.2}, {"step": "WCl* → W* + Cl*", "rev-vdW-DF2": [-0.03, 0.47, 7.5, 8.4, 9.0], "r²SCAN+rVV10": [-0.03, 0.55, 6.6, 7.6, 8.3], "optB88-vdW": [0.03, 0.49, 7.3, 8.2, 8.8], "RPBE": [0.32, 0.77, 4.3, 5.7, 6.7], "bonds_at_the_saddle": "W–Cl 2.92 Å", "log10_prefactor": 12.5}, {"step": "W* → W(s)", "reaction_energy_eV": {"rev-vdW-DF2": -1.3, "r²SCAN+rVV10": -1.36, "optB88-vdW": -1.22, "RPBE": -1.2}}]}, {"dose": "(CH3)2NNH2", "sum": "5/3 (CH3)2NNH2(g) + 5 Cl* → 5/3 CH3NCH2(g) + 5/6 N2(g) + 5 HCl(g)", "steps": [{"step": "(CH3)2NNH2(g) → (CH3)2NNH2*", "times": "5/3", "rev-vdW-DF2": [-1.88, 0.0, 5.0, 5.0, 4.9], "r²SCAN+rVV10": [-2.13, 0.0, 5.0, 5.0, 4.9], "optB88-vdW": [-1.88, 0.0, 5.0, 5.0, 4.9], "RPBE": [-0.72, 0.0, 5.0, 5.0, 4.9]}, {"step": "(CH3)2NNH2* → N(CH3)2* + NH2*", "times": "5/3", "rev-vdW-DF2": [-2.38, 0.29, 11.0, 11.4, 11.7], "r²SCAN+rVV10": [-2.5, 0.4, 9.8, 10.5, 10.9], "optB88-vdW": [-2.4, 0.25, 11.4, 11.8, 12.0], "RPBE": [-2.28, 0.3, 10.9, 11.3, 11.7], "bonds_at_the_saddle": "N–N 1.83 Å", "log10_prefactor": 14.0}, {"step": "N(CH3)2* → CH3NCH2* + H*", "times": "5/3", "rev-vdW-DF2": [-0.93, 0.49, 8.7, 9.9], "r²SCAN+rVV10": [-1.16, 0.49, 8.6, 9.3, 9.8], "optB88-vdW": [-0.8, 0.57, 7.8, 8.7, 9.3], "RPBE": [-0.86, 0.54, 8.1, 8.9, 9.5], "bonds_at_the_saddle": "C–H 1.47 Å", "log10_prefactor": 13.7}, {"step": "CH3NCH2* → CH3NCH2(g)", "times": "5/3", "rev-vdW-DF2": [2.82, 2.82, -11.9, -6.8, -3.1], "r²SCAN+rVV10": [3.19, 3.19, -15.8, -9.9, -5.9], "optB88-vdW": [2.71, 2.71, -10.7, -5.8, -2.3], "RPBE": [1.78, 1.78, -0.8, 2.4, 4.7], "log10_prefactor": 18.1}, {"step": "NH2* → NH* + H*", "times": "5/3", "rev-vdW-DF2": [-0.98, 0.58, 9.0, 9.8, 10.3], "r²SCAN+rVV10": [-1.17, 0.51, 9.7, 10.3, 10.8], "optB88-vdW": [-0.92, 0.66, 8.1, 9.0, 9.7], "RPBE": [-0.89, 0.66, 8.2, 9.1, 9.7], "bonds_at_the_saddle": "N–H 1.23 Å", "log10_prefactor": 14.8}, {"step": "NH* → H* + N*", "times": "5/3", "rev-vdW-DF2": [-0.22, 1.24, 1.7, 3.7, 5.2], "r²SCAN+rVV10": [-0.34, 1.28, 1.3, 3.4, 4.9], "optB88-vdW": [-0.2, 1.29, 1.2, 3.3, 4.8], "RPBE": [-0.24, 1.24, 1.7, 3.7, 5.2], "bonds_at_the_saddle": "N–H 1.36 Å", "log10_prefactor": 14.7}, {"step": "Cl* + H* → HCl*", "times": "5", "rev-vdW-DF2": [2.37, 2.38, -10.8, -6.2, -2.9], "r²SCAN+rVV10": [2.64, 2.66, -13.6, -8.5, -4.9], "optB88-vdW": [2.33, -10.2, -5.7, -2.5], "RPBE": [2.18, 2.19, -8.7, -4.5, -1.5], "bonds_at_the_saddle": "Cl–H 1.32 Å", "log10_prefactor": 14.8}, {"step": "HCl* → HCl(g)", "times": "5", "rev-vdW-DF2": [0.34, 0.34, 10.9, 11.4, 11.7], "r²SCAN+rVV10": [0.43, 0.43, 10.0, 10.6, 11.1], "optB88-vdW": [0.35, 0.35, 10.8, 11.3, 11.6], "RPBE": [-0.07, 0.0, 13.0, 13.1, 13.1], "log10_prefactor": 14.4}, {"step": "2 N* → N2*", "times": "5/6", "rev-vdW-DF2": [2.17, 2.52, -13.3, -8.6, -5.3], "r²SCAN+rVV10": [2.31, 2.74, -15.6, -10.6, -7.0], "optB88-vdW": [2.24, 2.54, -13.4, -8.8, -5.5], "RPBE": [2.15, 2.49, -12.9, -8.3, -5.1], "bonds_at_the_saddle": "N–N 1.79 Å", "log10_prefactor": 13.5}, {"step": "N2* → N2(g)", "times": "5/6", "rev-vdW-DF2": [1.7, 1.7, -1.6, 1.5, 3.6], "r²SCAN+rVV10": [2.02, 2.02, -5.1, -1.4, 1.2], "optB88-vdW": [1.55, 1.55, 0.0, 2.8, 4.8], "RPBE": [0.9, 0.9, 6.9, 8.5, 9.7], "log10_prefactor": 16.4}]}]}, "competing_reactions": {"fastest_steps_of_each_reactant_and_ligand": {"WCl5*": [{"step": "WCl5* → WCl4* + Cl*, with no saddle by assumption", "values": "as above"}, {"step": "WCl5* → WCl4* + Cl*", "rev-vdW-DF2": [-0.87, 0.1, 11.7, 11.9, 12.0], "r²SCAN+rVV10": [-0.96, 0.07, 12.1, 12.2, 12.3], "optB88-vdW": [-0.84, 0.11, 11.6, 11.8, 12.0], "RPBE": [-0.74, 0.13, 11.4, 11.6, 11.8], "bonds_at_the_saddle": "W–Cl 2.78 Å", "log10_prefactor": 12.8}, {"step": "WCl5* + H* → WCl4* + HCl*", "note": "Its top isn't a converged saddle, but is held where a learned potential's was.", "rev-vdW-DF2": [1.51, -5.0], "r²SCAN+rVV10": [1.68, 2.44, -10.7, -6.0, -2.8], "optB88-vdW": [1.48, 2.29, -9.0, -4.7, -1.6], "RPBE": [1.44, 2.26, -8.7, -4.4, -1.4], "log10_prefactor": 15.4}, {"step": "WCl5* → WCl5(g)", "rev-vdW-DF2": [5.7, 5.7, -41.7, -31.3, -24.0], "r²SCAN+rVV10": [6.14, 6.14, -46.4, -35.2, -27.3], "optB88-vdW": [5.54, 5.54, -40.0, -29.9, -22.8], "RPBE": [3.6, 3.6, -19.3, -12.8, -8.3], "log10_prefactor": 18.8}], "(CH3)2NNH2*": [{"step": "(CH3)2NNH2* → N(CH3)2* + NH2*", "values": "as above"}, {"step": "(CH3)2NNH2* → CH3N(CH2)NH2* + H*", "rev-vdW-DF2": [-0.87, 0.47, 8.9, 9.5, 9.9], "r²SCAN+rVV10": [-1.06, 0.46, 9.0, 9.6, 10.0], "optB88-vdW": [-0.75, 0.57, 7.8, 8.6, 9.2], "RPBE": [-0.69, 0.59, 7.5, 8.4, 9.0], "bonds_at_the_saddle": "C–H 1.41 Å", "log10_prefactor": 13.6}, {"step": "(CH3)2NNH2* → (CH3)2NNH2(g)", "rev-vdW-DF2": [1.88, 1.88, -1.2, 2.1, 4.4], "r²SCAN+rVV10": [2.13, 2.13, -3.8, -0.1, 2.5], "optB88-vdW": [1.88, 1.88, -1.2, 2.1, 4.4], "RPBE": [0.72, 0.72, 11.2, 12.3, 13.1], "log10_prefactor": 18.7}]}, "the_precursor_alone": {"about": "One dose and purge of the precursor on the clean face at 400 °C, in rev-vdW-DF2's simulation.", "gases_given_off_less_taken_up_per_nm2": {"WCl5(g)": -5.9, "WCl4(g)": 4.0, "Cl2(g)": 1.4}, "left_on_each_nm2": {"Cl*": 10}, "doubt": "For its gases to leave at 400 °C, the model's crowding has to weaken their binding: WCl4's by at least 2.8 eV and Cl2's by at least 3.4 eV. On a real face they may stay, or react in another way.", "one_of_its_routes": "WCl5(g) → WCl4(g) + Cl*", "steps": [{"step": "WCl5(g) → WCl5*", "values": "as above"}, {"step": "WCl5* → WCl4* + Cl*, with no saddle by assumption", "values": "as above"}, {"step": "WCl4* → WCl4(g)", "rev-vdW-DF2": [5.45, 5.45, -38.6, -28.6, -21.7], "r²SCAN+rVV10": [5.6, 5.6, -40.1, -29.9, -22.8], "optB88-vdW": [5.3, 5.3, -36.9, -27.3, -20.5], "RPBE": [3.36, 3.36, -16.3, -10.2, -6.0], "log10_prefactor": 19.3}]}, "by_thermodynamics": {"about": "Each reactant's most favourable overall reaction by itself or with the film, whatever its rate, among the calculated solids and this network's gases, by rev-vdW-DF2's free energy at 300 °C.", "WCl5": "none", "(CH3)2NNH2": {"reaction": "6 W(s) + (CH3)2NNH2(g) → 2 W2N(s) + 2 WC(s) + 4 H2(g)", "electronic energy, and free energy at 200, 300 and 400 °C with each gas at 1 bar, in eV": {"rev-vdW-DF2": [-2.21, -4.57, -4.87, -5.18], "r²SCAN+rVV10": [-1.81, -4.17, -4.48, -4.78], "optB88-vdW": [-2.28, -4.64, -4.94, -5.25], "RPBE": [-0.41, -2.77, -3.07, -3.38]}, "agreement": "The functionals agree on the sign at 300 °C, where they differ by up to 1.87 eV, or 43% of its mean size."}}, "decomposition_in_the_gas": {"method": "Single points in Gaussian bases in our DFT code, on PBE0-D3(BJ) structures, for the single steps that a search with the learned potential OrbMol-v2 found likeliest. Saddles have transition-state theory's rates, and bonds that break without one a ceiling, from rejoining at every collision. The rates are for 10 Pa of the vapour in 100 Pa of N2, and are forward ones alone, so less is lost where the products rejoin. Surfaces, chains and routes of several steps aren't counted, and can be far faster. Against 5 measured rates of silanes' and aluminium alkyls' eliminations at high pressure, the rates were off by a mean factor of 18.1 in ωB97M-V, 19.8 in PBE0-D3(BJ) and 86.0 in r²SCAN-D4. As free-energy barriers, in ωB97M-V, 8 differences between them of over 0.2 eV (0.68 on average) were 29% off, and 100% had the right sign. So ωB97M-V missed our pass mark (tenfold, with differences under 50% off and 85% right in sign). No transition metal's rate was checked, nor the slowing at low pressure. These rates aren't in the simulation.", "WCl5": {"fastest_at_400_°C": "WCl5 → WCl4 + Cl", "log10 of a ceiling on the calculated channels' forward rate per second at 200, 300 and 400 °C": {"ωB97M-V": [-11.3, -6.5, -3.4], "PBE0-D3(BJ)": [-12.7, -7.7, -4.2], "r²SCAN-D4": [-14.1, -8.8, -5.2], "ωB97M(2)": [-12.9, -7.8, -4.4], "CCSD(T)": [-11.7, -6.9, -3.6]}}, "(CH3)2NNH2": {"fastest_at_400_°C": "(CH3)2NNH2 → N(CH3)2 + NH2", "log10 of a ceiling on the calculated channels' forward rate per second at 200, 300 and 400 °C": {"ωB97M-V": [-9.6, -4.9, -1.7], "PBE0-D3(BJ)": [-8.5, -4.0, -1.1], "r²SCAN-D4": [-6.3, -2.5, 0.1], "ωB97M(2)": [-10.2, -5.3, -2.0], "CCSD(T)": [-4.7, -1.6]}}}}, "simulated_growth": {"about": "Simulated every 25 °C. Growth is the metal's atoms a nm² in the last cycle, and counts from 0.15. It's unlimited, as in chemical vapour deposition, if it's over 30 or if a dose of the precursor by itself still deposits over a quarter as much after 200 to 1,900 s of it, on the shared steps, which lack any traps or routes that this cycle's add. That deposit may then still be changing, by tenfold or more. What one reactant deposits otherwise is named at about that share, and etching is a net loss of the metal. Such rates assume an endless supply of gas. Self-limited growth needn't be saturated, since the cycle may clear the residues that stop a reactant by itself. A window is where growth is self-limited, the metal's share of the deposit is within 9 at.% of the film's, the precursor doesn't go on depositing with its residues, and no foreign solid is named. One is named only if it's favoured at the end of every dose (in unlimited growth, of the precursor's), among the elements and the incomplete set of compounds, nearly all binary, that were calculated. The face also has to hold over one atom a nm² of each of its foreign elements, even if only in whole ligands, so a solid may be favoured within a window too. Of several, the one that gains most for each of its atoms is named, though another may be more stable. All four functionals put every checked deposition from a halide, a carbonyl or RuO4 too far uphill, by about half of its enthalpy's mean size, so a lack of growth, or etching, may be false even where they agree.", "doubt": "WCl4 leaves as fast as its vapour pressure in the model allows at 125 °C in rev-vdW-DF2; 75 °C in r²SCAN+rVV10; 150 °C in optB88-vdW. That rate is an upper bound, and the pressure can be several powers of ten off, so any etching, onset or end of growth there is unsure. Up to 400 °C the film is etched as WCl4 in only some functionals (350 to 400 °C in RPBE), so that may be their error.", "rev-vdW-DF2": {"outcomes": {"50 to 125 °C": "no growth of W", "150 to 175 °C": "no growth of W, with solid WCl4 favoured", "200 to 275 °C": "no growth of W, with solid WCl3 favoured", "300 to 325 °C": "no growth of W", "350 to 650 °C": "no growth of W, with solid C favoured"}, "°C": [100, 150, 200, 250, 300, 350, 400], "W in a cycle": [0, 0, 0, 0, 0, 0, 0], "W from the precursor alone": [0, 0, 0, 0, 0, 0, 0], "at_400_°C_where_the_cycles_give_no_growth": {"left_on_each_nm2": {"N*": 7.2, "Cl*": 5.5, "C2*": 3.4}}}, "r²SCAN+rVV10": {"outcomes": {"50 to 100 °C": "no growth of W", "125 °C": "no growth of W, with solid WCl4 favoured", "150 to 250 °C": "no growth of W, with solid WCl3 favoured", "275 to 350 °C": "no growth of W, with solid WCl2 favoured", "375 °C": "no growth of W", "400 to 450 °C": "no growth of W, with solid C favoured", "475 to 500 °C": "no growth of W, with solid WC favoured", "525 to 650 °C": "no growth of W, with solid C favoured"}, "°C": [100, 150, 200, 250, 300, 350, 400], "W in a cycle": [0, 0, 0, 0, 0, 0, 0], "W from the precursor alone": [0, 0, 0, 0, 0, 0, 0], "at_400_°C_where_the_cycles_give_no_growth": {"left_on_each_nm2": {"Cl*": 9.6, "N*": 1.4, "C2*": 0.59}}}, "optB88-vdW": {"outcomes": {"50 to 100 °C": "no growth of W", "125 to 175 °C": "no growth of W, with solid C favoured", "200 to 275 °C": "no growth of W, with solid WCl3 favoured", "300 °C": "no growth of W, with solid WCl2 favoured", "325 °C": "no growth of W", "350 to 650 °C": "no growth of W, with solid C favoured"}, "°C": [100, 150, 200, 250, 300, 350, 400], "W in a cycle": [0, 0, 0, 0, 0, 0, 0], "W from the precursor alone": [0.0057, 0.015, 0, 0, 0, 0, 0], "at_400_°C_where_the_cycles_give_no_growth": {"left_on_each_nm2": {"Cl*": 7.9, "N*": 7.1, "C2*": 1.8}}}, "RPBE": {"outcomes": {"50 to 325 °C": "no growth of W", "350 to 550 °C": "etching, with solid WC favoured", "575 to 650 °C": "no growth of W, with solid C favoured"}, "°C": [100, 150, 200, 250, 300, 350, 400], "W in a cycle": [0, 0, 0, 0, 0, -0.28, -0.39], "W from the precursor alone": [0, 0, 0, 0, 0, -0.014, -0.4], "still_changing_in_the_last_cycle": "425 to 650 °C", "at_325_°C_where_the_cycles_give_no_growth": {"left_on_each_nm2": {"Cl*": 9.1}}}, "rev-vdW-DF2, if every adsorbate crowds every other": {"50 to 125 °C": "no growth of W", "150 to 175 °C": "no growth of W, with solid WCl4 favoured", "200 to 275 °C": "no growth of W, with solid WCl3 favoured", "300 to 475 °C": "no growth of W", "500 to 650 °C": "no growth of W, with solid WC favoured"}, "rev-vdW-DF2, if a metal atom can join or leave the film with one halogen, as at a kink": {"50 to 125 °C": "no growth of W", "150 to 175 °C": "no growth of W, with solid WCl4 favoured", "200 to 275 °C": "no growth of W, with solid WCl3 favoured", "300 to 325 °C": "no growth of W", "350 to 375 °C": "no growth of W, with solid C favoured", "400 °C": "no growth of W, with solid WC favoured", "425 to 650 °C": "no growth of W, with solid C favoured"}}, "one_simulated_cycle": {"about": "Cycle 100 of rev-vdW-DF2's simulation at 400 °C, on each nm². Only the largest amounts are given.", "doses": [{"dose": "WCl5", "gases_given_off_less_taken_up": {"WCl4(g)": 1.6, "WCl5(g)": -1.6, "Cl2(g)": 0.78}, "left_after_its_purge": {"N*": 7.2, "Cl*": 5.5, "C2*": 3.4}}, {"dose": "(CH3)2NNH2", "gases_given_off_less_taken_up": {"HCl(g)": 0.01}, "left_after_its_purge": {"N*": 7.2, "Cl*": 5.5, "C2*": 3.4}}]}, "simulated_window_up_to_400_°C": {"rev-vdW-DF2": "none", "r²SCAN+rVV10": "none", "optB88-vdW": "none", "RPBE": "none", "agreement": "No functional has one.", "rev-vdW-DF2, if every adsorbate crowds every other": "none", "rev-vdW-DF2, if a metal atom can join or leave the film with one halogen, as at a kink": "none"}}